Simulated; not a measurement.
{"formula": "C6H4Cl4GaNSTe", "space_group": "P-1", "property": "orbital make-up of the electronic states", "method": {"name": "r²SCAN+rVV10, with Löwdin's projections of the states", "program": "our DFT code", "known_error": "In our tests on 61 crystals, our DFT code and VASP agreed within 0.05 eV on a centre and 1 point on a share nine times in ten, but another choice of orbitals often changes a share by 10 to 60% of itself, and typically moves a centre by 0.1 eV, or by 0.3 for an early metal's d and 0.7 for a metal's p."}, "notes": ["Our DFT code projects the states on free atoms' orbitals, made orthogonal by Löwdin's method, and our own script averages over energy, so counts and shares are approximate.", "A shell's centre is the mean energy of the middle 80% of its filled states, over all its element's atoms, and its marks are the means around their 10% and 90% points. Its count includes its share of the bonds, so a formally empty shell has one too.", "What a shell has below the lowest energy that is counted, as in the 2s bands of N, O and F, is left out, so its count can be short.", "Energies are from the valence-band top, and states are counted down to −12 eV, or −17 for Ga 4s and Te 5s. A shell may have gaps between its marks, so its centre is a mean and needn't be a level. Weight in a distant band can pull a mark far out, and the centre too.", "The shares of the highest filled and the lowest empty state are means over any states that are degenerate with them. Those within 0.3 eV can differ, since a flatter band nearby can outweigh that state.", "The rest of the states lies in shells that aren't named, such as most elements' outer s, or in no orbital, as between the atoms.", "These states are calculated without spin–orbit coupling, which would split Te 5p.", "The remaining notes are on the crystal's structure and ground state.", "Without spin–orbit coupling, a narrow gap in r²SCAN+rVV10 of a compound of Sb, Te, Hg or Tl can be too wide as well as too narrow."], "values": {"filled_shells": {"N 2p": {"electrons_per_atom": 3.7, "centre_eV": -4.26, "lower_mark_eV": -8.9, "upper_mark_eV": -1.2}, "H 1s": {"electrons_per_atom": 0.7, "centre_eV": -5.64, "lower_mark_eV": -9.6, "upper_mark_eV": -3.2}, "Ga 4s": {"electrons_per_atom": 0.9, "centre_eV": -8.65, "lower_mark_eV": -15.2, "upper_mark_eV": -5.8}, "Ga 4p": {"electrons_per_atom": 0.9, "centre_eV": -3.38, "lower_mark_eV": -3.9, "upper_mark_eV": -2.8}, "C 2p": {"electrons_per_atom": 2.7, "centre_eV": -4.87, "lower_mark_eV": -9.5, "upper_mark_eV": -1.0}, "Te 5s": {"electrons_per_atom": 1.8, "centre_eV": -10.19, "lower_mark_eV": -13.7, "upper_mark_eV": -3.7}, "Te 5p": {"electrons_per_atom": 2.9, "centre_eV": -3.12, "lower_mark_eV": -6.9, "upper_mark_eV": -0.6}, "S 3p": {"electrons_per_atom": 3.9, "centre_eV": -3.18, "lower_mark_eV": -6.8, "upper_mark_eV": -0.9}, "Cl 3p": {"electrons_per_atom": 5.4, "centre_eV": -2.15, "lower_mark_eV": -4.1, "upper_mark_eV": -1.3}}, "shares_within_0.3_eV_of_the_valence_band_top_percent": {"C 2p": 60, "S 3p": 12, "Te 5p": 12, "N 2p": 9, "Cl 3p": 6, "the rest": 1}, "shares_within_0.3_eV_of_the_conduction_band_bottom_percent": {"C 2p": 29, "Te 5p": 25, "S 3p": 21, "N 2p": 19, "Cl 3p": 3, "the rest": 2}, "shares_of_the_highest_filled_state_percent": {"C 2p": 60, "S 3p": 13, "Te 5p": 11, "N 2p": 10, "Cl 3p": 6, "the rest": 1}, "shares_of_the_lowest_empty_state_percent": {"C 2p": 28, "Te 5p": 26, "S 3p": 23, "N 2p": 18, "Cl 3p": 2, "the rest": 2}}, "structure": {"cell": {"a": 7.654, "b": 9.583, "c": 9.463, "alpha": 116.1, "beta": 97.47, "gamma": 94.62}, "sites": [["N", "2i", 0.0652, 0.1291, 0.1265], ["H", "2i", 0.0211, 0.6, 0.8453], ["H", "2i", 0.0921, 0.6553, 0.389], ["H", "2i", 0.2994, 0.6724, 0.6215], ["H", "2i", 0.3929, 0.4351, 0.6274], ["Ga", "2i", 0.3818, 0.2089, 0.8525], ["C", "2i", 0.0691, 0.4074, 0.2566], ["C", "2i", 0.1226, 0.2674, 0.2536], ["C", "2i", 0.1328, 0.5488, 0.387], ["C", "2i", 0.242, 0.2791, 0.3915], ["C", "2i", 0.2505, 0.5584, 0.5202], ["C", "2i", 0.3037, 0.4264, 0.5241], ["Te", "2i", 0.1431, 0.937, 0.1207], ["S", "2i", 0.3079, 0.1116, 0.386], ["Cl", "2i", 0.1829, 0.3634, 0.873], ["Cl", "2i", 0.25, 0.9688, 0.691], ["Cl", "2i", 0.3938, 0.7338, 0.2454], ["Cl", "2i", 0.4971, 0.2301, 0.0858]], "relaxed_in": "r²SCAN+rVV10", "starting_structure": "a measured one from the Crystallography Open Database"}, "ground_state": {"method": "r²SCAN+rVV10", "program": "our DFT code", "energy_above_hull_meV_per_atom": 239, "magnetic_order": "none"}, "run_times": {"this_property": ["Our DFT code, r²SCAN+rVV10 single point with density of states (36 atoms, 36 k-points, 392-point k-mesh for the density of states): 2.0 min on 16 vCPUs (AMD EPYC)."]}}